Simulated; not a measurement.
{"formula": "CaAg2IrF8", "space_group": "P2/m", "property": "a calculation that gave no result", "of": {"calculation": "magnetocrystalline anisotropy", "settings": {"functional": "r2SCAN", "self-consistent": false}}, "method": {"name": "magnetocrystalline anisotropy, for the crystal as relaxed in r²SCAN", "program": "dft"}, "notes": ["The remaining notes are on the crystal's structure and ground state.", "Without a U, r²SCAN can turn an insulating oxide or halide with moments into a metal.", "The magnetic orders were compared without spin–orbit coupling, which is strong on Ir, and can change which is lowest.", "r²SCAN can give a metal moments that are too large, or that the real one lacks, and can choose the wrong order."], "caution": "The crystal's structure or ground state is in some doubt; see the notes after the results.", "structure": {"cell": {"a": 4.174, "b": 7.189, "c": 5.612, "beta": 96.53}, "sites": [["Ag", "2i", 0, 0.2502, 0], ["Ca", "1g", 0.5, 0, 0.5], ["Ir", "1h", 0.5, 0.5, 0.5], ["F", "2m", 0.0252, 0, 0.2651], ["F", "2n", 0.1004, 0.5, 0.2867], ["F", "4o", 0.4205, 0.2855, 0.7083]], "relaxed_in": "r²SCAN", "starting_structure": "a calculated one from the Alexandria database"}, "ground_state": {"method": "r²SCAN", "program": "dft", "energy_above_hull_meV_per_atom": 54, "magnetic_order": "ferromagnetic", "kind_of_order_is_decided_in_this_method": false}, "notes_on_the_results": {"notes": ["The anisotropy is not settled, since the spins' response to spin–orbit coupling could not be solved.", "The remaining notes are on the crystal's structure and ground state.", "The magnetic order is undecided, since the lowest states are too close to rank with confidence.", "The ground state's Fermi level lies about 0.4 eV below a gap of about 2.1 eV, with 1 hole between them for every 12 atoms."]}, "run_times": {"this_calculation": ["r²SCAN single point with force-theorem magnetic anisotropy, stopped by an error (12 atoms, 252 k-points, spin-polarised): 59 s on 16 vCPUs (AMD EPYC)."]}}